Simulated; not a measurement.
{"formula": "Ga4Sb3As", "space_group": "P-43m", "property": "infrared spectrum", "method": {"name": "r²SCAN+rVV10, from the harmonic vibrations at Γ and the Born charges, with the response to a field in r²SCAN", "program": "dft", "known_error": "In our tests of r²SCAN on 200 measured infrared and Raman lines of 41 crystals, half of the frequencies were within 1.6% and nine in ten within 7%, soft ones worst, but no intensity was compared with a measurement."}, "notes": ["By symmetry, the optical modes are A1 + E, seen in Raman spectra alone; 4T2, seen in both Raman and infrared spectra; and 2T1, seen in neither.", "The lines are at their harmonic, transverse frequencies. Stability away from Γ wasn't calculated. Intensities are areas, averaged over directions and for a mole of the formula as it's written. A relative one has the largest as 100, and is null where symmetry forbids the line. Only the main shares of the kinetic energy are given. A line with no motion named may still stretch bonds.", "The remaining notes are on the crystal's structure and ground state.", "With spin–orbit coupling a gap in r²SCAN+rVV10 is usually too narrow, so it needn't be nearer the real one than the gap without."], "caution": "Some of these results are doubtful; see the notes after them.", "values": {"infrared_active_lines": 4, "strongest_line_cm-1": null}, "structure": {"cell": {"a": 5.993}, "sites": [["Ga", "4e", 0.241, 0.241, 0.241], ["Sb", "3c", 0, 0.5, 0.5], ["As", "1a", 0, 0, 0]], "relaxed_in": "r²SCAN+rVV10", "starting_structure": "an ordered model of a disordered alloy, made by putting other elements into a structure from the Materials Project or the Crystallography Open Database and relaxing it with the learned potential PET-OMat"}, "ground_state": {"method": "r²SCAN+rVV10", "program": "dft", "energy_above_hull_meV_per_atom": 24, "magnetic_order": "none"}, "notes_on_the_results": {"notes": ["In r²SCAN+rVV10 the gap is only 0.12 eV, under the 0.3 eV that we ask of an infrared spectrum. So the spectrum's numbers are only as calculated, and none but the number of lines counts as a value.", "The Born charges, as means over directions and each element's atoms, are 1.84 for Ga, −1.71 for Sb and −2.24 for As. A flat surface's strongest phonon polariton, at which the permittivity is −1, lies at 247 cm⁻¹.", "Spin–orbit coupling closes the gap in r²SCAN+rVV10, so these values, which leave it out, may be far off.", "The remaining notes are on the crystal's structure and ground state.", "In r²SCAN+rVV10, a gap as narrow as this crystal's is often half the real one, or less."]}, "run_times": {"this_property": ["r²SCAN+rVV10 finite-difference Γ-point phonons with their ground state (8 atoms, 256 k-points): 36 s on 16 vCPUs (AMD EPYC).", "r²SCAN DFPT permittivity and Born charges with their ground state (8 atoms, 256 k-points, 256-point k-mesh for the density and further k-points of its own for the field's response): 31 s on 16 vCPUs (AMD EPYC).", "Together these used 18 vCPU-minutes."]}}